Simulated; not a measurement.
{"formula": "AgCoO2", "space_group": "P6_3/mmc", "property": "infrared spectrum", "method": {"name": "r²SCAN+U (U = 2.3 eV on Co), from the harmonic vibrations at Γ and the Born charges", "program": "dft", "known_error": "In our tests of r²SCAN on 200 measured infrared and Raman lines of 41 crystals, half of the frequencies were within 1.6% and nine in ten within 7%, soft ones worst, but no intensity was compared with a measurement."}, "notes": ["By symmetry, the optical modes are 3A1g + 3E1g + 4E2g, seen in Raman spectra alone; 4A2u + 4E1u, seen in infrared spectra alone; and 4B1g + 4B2u + 4E2u, seen in neither.", "Only a few kinds of bond are examined in naming a mode's motion, so it may also stretch others.", "The lines are at their harmonic, transverse frequencies. Stability away from Γ wasn't calculated. Intensities are areas, averaged over directions and for a mole of the formula as it's written. A relative one has the largest as 100, and is null where symmetry forbids the line. Brackets give the direction of the field that is absorbed. Only the main shares of the kinetic energy are given.", "The remaining notes are on the crystal's structure and ground state.", "r²SCAN+U puts Cu's and Ag's filled d levels too high, so such a compound's gap is typically 0.8 to 1.5 eV too narrow, and can close."], "structure": {"cell": {"a": 2.867, "c": 24.508}, "sites": [["Ag", "2a", 0, 0, 0], ["Ag", "2c", "1/3", "2/3", 0.25], ["Co", "4f", "1/3", "2/3", 0.625], ["O", "4e", 0, 0, 0.0858], ["O", "4f", "1/3", "2/3", 0.1642]], "relaxed_in": "r²SCAN+U (U = 2.3 eV on Co)", "starting_structure": "a calculated one from the Materials Project"}, "values": {"infrared_active_lines": 8, "strongest_line_cm-1": 593, "its_intensity_km_per_mol": 1187, "total_intensity_km_per_mol": 1479, "highest_polar_longitudinal_frequency_cm-1": 711, "lines": [{"frequency_cm-1": 22, "symmetry": "E2u", "relative_intensity": null, "raman_active": false, "kinetic_energy": "Ag 43%, Co 37%, O 20%"}, {"frequency_cm-1": 22, "symmetry": "E2g", "relative_intensity": null, "raman_active": true, "kinetic_energy": "Ag 43%, Co 37%, O 20%"}, {"frequency_cm-1": 39, "symmetry": "E1g", "relative_intensity": null, "raman_active": true, "kinetic_energy": "Co 66%, O 34%"}, {"frequency_cm-1": 61, "symmetry": "E1u (⊥ c)", "relative_intensity": 0, "raman_active": false, "kinetic_energy": "Ag 100%"}, {"frequency_cm-1": 78, "symmetry": "E2u", "relative_intensity": null, "raman_active": false, "kinetic_energy": "Ag 57%, Co 30%"}, {"frequency_cm-1": 79, "symmetry": "E2g", "relative_intensity": null, "raman_active": true, "kinetic_energy": "Ag 57%, Co 30%"}, {"frequency_cm-1": 89, "symmetry": "E1u (⊥ c)", "relative_intensity": 1, "raman_active": false, "kinetic_energy": "Ag 46%, Co 38%, O 16%"}, {"frequency_cm-1": 105, "symmetry": "B1g", "relative_intensity": null, "raman_active": false, "kinetic_energy": "Ag 57%, Co 28%"}, {"frequency_cm-1": 105, "symmetry": "B2u", "relative_intensity": null, "raman_active": false, "kinetic_energy": "Ag 57%, Co 28%"}, {"frequency_cm-1": 188, "symmetry": "A2u (∥ c)", "relative_intensity": 0, "raman_active": false, "kinetic_energy": "Ag 96%"}, {"frequency_cm-1": 219, "symmetry": "A1g", "relative_intensity": null, "raman_active": true, "kinetic_energy": "Co 76%, O 24%"}, {"frequency_cm-1": 279, "symmetry": "B2u", "relative_intensity": null, "raman_active": false, "kinetic_energy": "Co 49%, Ag 40%"}, {"frequency_cm-1": 279, "symmetry": "B1g", "relative_intensity": null, "raman_active": false, "kinetic_energy": "Co 49%, Ag 40%"}, {"frequency_cm-1": 299, "symmetry": "A2u (∥ c)", "relative_intensity": 3, "raman_active": false, "kinetic_energy": "Co 48%, Ag 44%"}, {"frequency_cm-1": 506, "symmetry": "E1g", "relative_intensity": null, "raman_active": true, "kinetic_energy": "O 100%", "motion": "stretches Co–O"}, {"frequency_cm-1": 510, "symmetry": "E2u", "relative_intensity": null, "raman_active": false, "kinetic_energy": "O 100%", "motion": "stretches Co–O"}, {"frequency_cm-1": 510, "symmetry": "E2g", "relative_intensity": null, "raman_active": true, "kinetic_energy": "O 100%", "motion": "stretches Co–O"}, {"frequency_cm-1": 515, "symmetry": "E1u (⊥ c)", "relative_intensity": 0, "raman_active": false, "kinetic_energy": "O 100%", "motion": "stretches Co–O"}, {"frequency_cm-1": 585, "symmetry": "E1g", "relative_intensity": null, "raman_active": true, "kinetic_energy": "O 66%, Co 34%", "motion": "stretches Co–O"}, {"frequency_cm-1": 589, "symmetry": "E2u", "relative_intensity": null, "raman_active": false, "kinetic_energy": "O 67%, Co 33%", "motion": "stretches Co–O"}, {"frequency_cm-1": 590, "symmetry": "E2g", "relative_intensity": null, "raman_active": true, "kinetic_energy": "O 67%, Co 33%", "motion": "stretches Co–O"}, {"frequency_cm-1": 593, "symmetry": "E1u (⊥ c)", "relative_intensity": 100, "raman_active": false, "kinetic_energy": "O 68%, Co 32%", "motion": "stretches Co–O"}, {"frequency_cm-1": 659, "symmetry": "A1g", "relative_intensity": null, "raman_active": true, "kinetic_energy": "O 100%"}, {"frequency_cm-1": 668, "symmetry": "B2u", "relative_intensity": null, "raman_active": false, "kinetic_energy": "O 94%", "motion": "stretches Co–O"}, {"frequency_cm-1": 668, "symmetry": "B1g", "relative_intensity": null, "raman_active": false, "kinetic_energy": "O 94%", "motion": "stretches Co–O"}, {"frequency_cm-1": 685, "symmetry": "A2u (∥ c)", "relative_intensity": 20, "raman_active": false, "kinetic_energy": "O 76%, Co 23%", "motion": "stretches Co–O"}, {"frequency_cm-1": 686, "symmetry": "A1g", "relative_intensity": null, "raman_active": true, "kinetic_energy": "O 76%, Co 24%", "motion": "stretches Co–O"}, {"frequency_cm-1": 690, "symmetry": "A2u (∥ c)", "relative_intensity": 0, "raman_active": false, "kinetic_energy": "O 96%"}, {"frequency_cm-1": 705, "symmetry": "B1g", "relative_intensity": null, "raman_active": false, "kinetic_energy": "O 80%, Co 18%", "motion": "stretches Co–O"}, {"frequency_cm-1": 705, "symmetry": "B2u", "relative_intensity": null, "raman_active": false, "kinetic_energy": "O 80%, Co 18%", "motion": "stretches Co–O"}]}, "ground_state": {"method": "r²SCAN+U", "program": "dft", "energy_above_hull_meV_per_atom": 0, "magnetic_order": "none"}, "notes_on_the_results": {"notes": ["The Born charges, as means over directions and each element's atoms, are 1.18 for Ag, 2.28 for Co and −1.73 for O. A line's dipole needn't follow from the mean Born charges, since their principal values run from 0.76 to 2.01 for Ag and from 0.77 to 3.04 for Co."]}, "run_times": {"this_property": ["r²SCAN+U DFPT Γ-point phonons, permittivity and Born charges with their ground state (16 atoms, 200 k-points, further k-points of its own for the field's response): 10 min on 4 vCPUs (Intel Xeon Platinum 8375C)."]}}